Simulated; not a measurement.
{"formula": "InVF4", "space_group": "C2/c", "property": "lattice thermal conductivity", "of": {"temperature_K": 600}, "method": {"name": "the phonons' Boltzmann equation with three-phonon, four-phonon and isotope scattering but none by spins, and wave-like tunnelling between branches, on forces from r²SCAN+U", "program": "The DFT code, phono3py 4.13 and FourPhonon 1.3, with our own scripts for the force constants", "known_error": "In our tests near 300 K, some in PBEsol, crystals that were too anharmonic for this method or had imaginary modes came out at 0.3 to 4 times the measured value."}, "notes": ["The crystal is taken as perfectly ordered, and any mixing of its elements on one kind of site, as in a solid solution, would usually lower the conductivity, and greatly if their masses differ widely.", "The forces are those of the antiferromagnetic state that was calculated, at 0 K. Heat that the spins carry is left out, and so is their scattering of phonons. That scattering would lower the lattice's part, above all where the spins are disordered. In our test at 300 K, MnF₂, MnO and MnTe, and NiO and Fe₂O₃ with a U, came out at 0.7 to 1.4 times their measured conductivities, but Cr₂O₃ at 3.4 times.", "An element's sites are numbered in the order in which the structure lists them.", "Wavevectors q are in the reciprocal axes of the conventional cell.", "The remaining notes are on the crystal's structure and ground state.", "In our tests on five chlorides and bromides, the gap in r²SCAN with a U was up to 1.5 eV too narrow. We have tested no fluoride, whose gap may be several eV too narrow.", "r²SCAN+U can choose the wrong magnetic order, or give one to a crystal that really has none."], "caution": "Some of these results are doubtful; see the notes after them.", "values": {"conductivity_W_per_m_K": null}, "structure": {"cell": {"a": 13.287, "b": 5.118, "c": 5.466, "beta": 107.52}, "sites": [["In", "4e", 0, 0.2329, 0.25], ["V", "4c", 0.25, 0.25, 0], ["F", "8f", 0.1106, 0.3847, 0.9284], ["F", "8f", 0.2089, 0.0555, 0.6817]], "relaxed_in": "r²SCAN+U (U = 1 eV on V)", "starting_structure": "a calculated one from the Alexandria database"}, "ground_state": {"method": "r²SCAN+U", "program": "dft", "energy_above_hull_meV_per_atom": 0, "magnetic_order": "antiferromagnetic"}, "notes_on_the_results": {"notes": ["Those differ slightly, which adds to the error of any difference between the runs, and can by itself fail a check.", "The conductivity isn't settled, since in displacements as large as thermal motion's at 600 K the cubic forces are 31.5% of the harmonic ones, and we trust force constants of the lattice at rest only up to 30%. The fitted force constants give no imaginary phonon.", "Its phonons' widths are on average 20.4% of their frequencies, counting none as over 100%, where we trust this perturbation theory only up to 8%. Without four-phonon scattering, whose calculated rates are unsure once they are so high, the mean width would be 10.7%. The solution itself came to 0.87 W/(m K), as a mean over directions. That and the figures below may be far off, and count as no values. In our tests, crystals that were too anharmonic mostly came out at 0.4 to 0.9 times their measured conductivities, but CuI at 4 times. The force constants were fitted to the forces in 118 randomly displaced supercells, with Born charges found by perturbation theory with PBEsol+U, on the crystal as relaxed in that, with a U of 2.4 eV on V.", "By direction, the solution came to 0.62 W/(m K) along a, 1.00 along b and 1.08 along c, and its principal values are 0.54, 1.00 and 1.08. The lowest lies 5° from the normal to b and c.", "The heat capacity is 2.70 MJ/(m³ K). In displacements as large as classical thermal motion's, the cubic forces are 31% of the harmonic ones. The strongest bonds set that figure, which says little of a loosely held atom. Over all the modes, most of which carry little heat, the phonons' widths are on average 20.4% of their frequencies, and would be 10.7% without four-phonon scattering. Four-phonon collisions make 32% of the scattering of those that carry the heat.", "Half of the heat is carried by phonons below 246 cm⁻¹, and nine tenths below 452, in a spectrum that reaches 608. Half is carried by free paths of over 0.55 nm, in modes that hold 7.5% of the heat capacity. Half is carried by phonons that are faster than 2.1 km/s, and half by those that live longer than 0.23 ps. These medians follow whichever modes still carry the heat, so more scattering can raise them. Those figures are of the mean over directions. In the worst one, half of the heat is carried by modes that hold 0.86% of the heat capacity, and the carriers' velocities have a median component that way of 1.2 km/s, and their lifetimes a median of 0.34 ps. In the best, those are 6.2%, 1.8 km/s and 0.22 ps.", "By frequency, in steps of 100 cm⁻¹ from zero, the shares of the heat are 30, 12, 16, 30, 6 and 6%. By branch, counted from the lowest at each wavevector, the first 6 carry 8, 7, 4, 3, 3 and 2%, and the other 30 together 73%.", "These are the 8 modes with the largest shares of the heat on this mesh of 594 wavevectors, each with its number of equivalent wavevectors, its frequency, speed and lifetime, and their joint share: branch 1 at q = (0, 0, 1/9), ×2, 12 cm⁻¹, 3.1 km/s, 6.8 ps, 2.6%; branch 3 at q = (0, 0, 1/9), ×2, 23 cm⁻¹, 3.2 km/s, 3.7 ps, 1.4%; branch 1 at q = (0, 1/11, 1/9), ×4, 13 cm⁻¹, 1.5 km/s, 7.1 ps, 1.0%; branch 2 at q = (0, 0, 1/9), ×2, 22 cm⁻¹, 2.8 km/s, 2.8 ps, 0.9%; branch 3 at q = (0, 1/11, 0), ×2, 20 cm⁻¹, 3.4 km/s, 2.4 ps, 0.8%; branch 2 at q = (0, 1/11, 1/9), ×4, 19 cm⁻¹, 1.9 km/s, 2.6 ps, 0.6%; branch 2 at q = (1/3, 1/11, 0), ×4, 24 cm⁻¹, 2.1 km/s, 1.6 ps, 0.5%; branch 2 at q = (1/3, 2/11, 0), ×4, 32 cm⁻¹, 1.9 km/s, 2.4 ps, 0.5%. The modes nearest Γ also stand for the longer waves that the mesh misses, so their shares, and those of the lowest frequencies, depend on the mesh. The four-phonon rates are sampled at random, so the lifetime and share of a mode that is scattered mostly that way can be far off.", "It would be 28% higher without four-phonon scattering, the same with one isotope of each element, and 1% lower by relaxation times, which treat every collision as resisting the flow. Tunnelling between modes gives 59% of it, or 0.51 W/(m K), which is left out of the shares of the heat above. In grains of 100 nm, whose walls scatter every phonon, it is 0.87 W/(m K), or 100% as much. That includes 0.51 W/(m K) of tunnelling, which was calculated again with the walls' scattering added to the modes' widths. Of the heat in those grains, tunnelling aside, half is carried below 248 cm⁻¹ and nine tenths below 454, and the lowest three branches carry 19%. With tunnelling, the conductivity within such a grain is 0.61 W/(m K) along a, 1.00 along b and 1.07 along c. Tunnelling isn't calculated again for the mean values without four-phonon scattering and with one isotope of each element, but is held at 0.51 W/(m K).", "By the fitted force constants, the lowest optical mode at Γ is 26 cm⁻¹, moving the atoms mostly along c, with 52% of its kinetic energy on In, 31% on F (17% on F1 and 14% on F2) and 17% on V; and the lowest mode of the waves that double the cell, at the zone-boundary point q = (1, 0, 0), is 18 cm⁻¹, moving the atoms mostly along c, with 98% of its kinetic energy on In. Under 40 cm⁻¹ the fit can be off by tens of cm⁻¹, and can hide a weak instability. A mode can be low because its atoms are heavy, so these shares needn't show which atom is held most loosely.", "At 600 K its phonons are strongly damped. Heat then also shifts their frequencies, which is left out, and can change the value by a third or more.", "A separate calculation of its harmonic spectrum, by frozen waves, found no imaginary mode at its own wavevectors."]}, "run_times": {"this_property": ["Drawing of randomly displaced supercells: 2 s on 4 vCPUs (AMD EPYC).", "r²SCAN+U single point, 121 runs (spin-polarised): from 28 s (36 atoms, 12 k-points) to 5.3 min (60 atoms, 12 k-points) on 16 vCPUs, summing to 2.9 h.", "r²SCAN+U single point (60 atoms, 2×2×2 k-mesh, spin-polarised): 35 min on 16 vCPUs (AMD EPYC).", "PBEsol+U single point, 4 runs (12 atoms, spin-polarised): from 8 s (32 k-points, light settings) to 18 s (60 k-points) on 4 vCPUs (AMD EPYC), summing to 54 s.", "PBEsol+U search for the lowest filling of the orbitals, 2 runs (12 atoms, 15 k-points, spin-polarised, light settings): 7 to 29 s each on 4 vCPUs (AMD EPYC).", "PBEsol+U relaxation, 2 runs (12 atoms, spin-polarised): 19 s (243 k-points, 2 steps) and 27 s (60 k-points, 9 steps) on 16 vCPUs (AMD EPYC).", "PBEsol+U single point with band energies, 2 runs (12 atoms, 243 k-points, spin-polarised): 14 s (bands at 14 k-points) and 21 s (bands at 195 k-points) on 16 vCPUs (AMD EPYC).", "PBEsol+U DFPT permittivity and Born charges with their ground state (12 atoms, 120 k-points, further k-points of its own for the field's response, spin-polarised): 2.5 min on 16 vCPUs (AMD EPYC).", "phono3py and FourPhonon, phonon Boltzmann transport with three-phonon scattering and randomly sampled four-phonon processes, after a fit of force constants to given forces (12 atoms, 594 three-phonon q-points): 3.8 min on 16 vCPUs (AMD EPYC).", "Together these used 57 vCPU-hours."]}}